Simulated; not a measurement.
{"step": "Ti(CH3)2* → Ti(CH3)* + CH3*", "face": "C54-TiSi₂(131)", "about": "Part of a network of reactions for the thermal atomic layer deposition of TiSi2 on itself. The slab was cut from the crystal at rev-vdW-DF2's lattice (a = 4.805, b = 8.267, c = 8.541 Å), and is 7.5 Å thick, with its lowest 50% of atoms held and Si and Ti outermost. In rev-vdW-DF2 its surface energy is 10% above that of the lowest face that was tried, (111), at chemical potentials midway between those of the film's equilibria with its two neighbouring solids. In rev-vdW-DF2's tests of this slab with Cl, CO and an adatom, a finer k-mesh than the energies' moved an energy of adsorption by up to 0.01 eV (0.8%), a wider cell (where the site was the same) by 0.008 eV (0.5%), and more held layers by 0.01 eV (0.7%), where the percentages are of those energies' mean size. By rev-vdW-DF2's static energies this ending would take up more Si even at the film's Si-poor limit, so a lone fragment here binds to a face that would probably be partly covered. The film is taken to be this form of the crystal, though it may grow in another, or be amorphous.", "method": "Plane-wave PAW DFT in our DFT code. rev-vdW-DF2 made the structures and vibrations, from starts that learned potentials proposed, and r²SCAN+rVV10, optB88-vdW and RPBE are single points on those structures. optB88-vdW is close kin to rev-vdW-DF2, so their agreement shows little, and RPBE has no dispersion, so it binds large fragments too weakly. A star marks what is adsorbed. Each fragment is alone in its cell on a clean face, where a film that grows is crowded and rough. Energies are electronic, with no zero-point energy unless they say so. The slab is Ti24Si48, with its lowest 36 atoms held, in a cell of 1.11 nm² by 22.5 Å, with a dipole correction. Its k-mesh is 2×2 shifted for structures and 3×3 shifted for energies, which are extrapolated from a Gaussian smearing of 0.2 eV. Each energy had a search for lower electronic states. rev-vdW-DF2's also tested for a magnet, and the other methods have spin only where it found one. Wavenumbers are with the slab held still, so by the reduced mass the stretch of a bond to one of its atoms is too low, by up to about half where that atom is much the lighter. Reactants and products are each at their lowest found, and apart, from runs that aren't among those timed here. Atoms count as bonded within 1.22 times the sum of their covalent radii plus 0.1 Å, and hollows of different stacking aren't told apart.", "search": "The learned potential PET-MAD began 18 scans and 40 guesses with the bonds half made, and refined the lowest, which it also tried at 24 other places. Another learned potential climbed from 32 copies of the lowest tops. DFT tried 3 of the lowest paths, and a lower one may exist. Moves between sites and conformers are taken to be faster than the step. One calculator jumped between all these structures, which is the likely cause of any warning on its trajectory's energy.", "known_errors": ["Against 15 barriers of small molecules on Ru, Rh, Ir and NiAl, derived from measurements (three are those of functionals that match molecular beams, one of them RPBE), the mean absolute error was 0.41 eV (46% of the mean size) in rev-vdW-DF2, 0.50 (55%) in r²SCAN+rVV10, 0.35 (39%) in optB88-vdW and 0.16 (18%) in RPBE. On average rev-vdW-DF2 put the 7 from the gas 0.56 eV (77%) too low, the 5 splittings on the surface 0.29 eV (31%) too low and the 3 recombinations 0.28 eV (22%) too high. In rev-vdW-DF2, 29 differences between them of over 0.2 eV (0.87 on average) were 58% off, and 86% had the right sign. So rev-vdW-DF2 missed our pass mark (0.2 eV and 25%, with differences under 50% off and 85% right in sign). RPBE met it. Trends between faces are barely tested. No measured case had a halogen, a precursor or a large ligand, or was on Mo or a silicide.", "In all 26 whole reactions that were checked against tabulated enthalpies (of metal halides, carbonyls and RuO₄), all four methods put the way from the gaseous precursor to the film too far uphill, by a mean 1.6 to 1.9 eV a molecule (47% to 57% of the mean size). Their spread doesn't show this error, and how it's shared among the steps is unknown.", "A random 162 steps were searched again on PET-MAD alone, about three times as hard and from another seed. In rev-vdW-DF2 its top was over 0.1 eV lower (about 14% of a typical barrier) in 24, and that much higher in 11. Only 10 of the lower ones were converged saddles that lead to the products, and those were at most 0.5 eV lower.", "As a test of the program alone, VASP made r²SCAN+rVV10 single points on the same structures for 1099 steps of smaller fragments without spin. Its barriers differed from our DFT code's by a mean 0.004 eV (0.6% of their mean size), and by at most 0.03."], "outcome": "In DFT a rough band between a minimum of the reactants and one of the products showed no saddle above both, so the top is the highest minimum on it.", "top_above_the_reactants_eV": {"rev-vdW-DF2": 1.2, "r²SCAN+rVV10": 1.07, "optB88-vdW": 1.09, "RPBE": 1.27, "range": "0.20 eV, 17% of their mean size (0.13 eV without RPBE)"}, "reaction_energy_eV": {"rev-vdW-DF2": 0.91, "r²SCAN+rVV10": 0.88, "optB88-vdW": 0.9, "RPBE": 0.9, "range": "0.03 eV, 3% of their mean size (0.03 eV without RPBE)", "signs": "agree"}, "rates": {"about": "By transition-state theory, at kT/h over the highest in free energy of the top and the two sides, with no tunnelling, diffusion or count of equivalent paths. Where two fragments meet, a constant is per site, and is to be multiplied by both coverages. The adsorbate's atoms vibrate harmonically on a rigid slab, with imaginary modes and those under 50 cm⁻¹ raised to that, which understates the entropy of what is loosely bound.", "°C": [200, 300, 400], "forward": {"rev-vdW-DF2_zero_point_change_to_the_top_eV": -0.02, "rev-vdW-DF2_prefactor_over_the_top_at_300_°C_per_s": "1.2e+14", "log10_rate_constant_per_s": {"rev-vdW-DF2": [1.3, 3.6, 5.3], "r²SCAN+rVV10": [2.8, 4.8, 6.2], "optB88-vdW": [2.5, 4.7, 6.0], "RPBE": [0.6, 3.1, 4.8], "range": [2.2, 1.7, 1.4], "range_without_RPBE": [1.5, 1.2, 0.9]}}, "backward": {"rev-vdW-DF2_zero_point_change_to_the_top_eV": -0.05, "rev-vdW-DF2_prefactor_over_the_top_at_300_°C_per_s": "1.4e+14", "log10_rate_constant_per_s": {"rev-vdW-DF2": [11.5, 12.1, 12.5], "r²SCAN+rVV10": [12.6, 13.0, 13.1], "optB88-vdW": [12.6, 13.0, 13.1], "RPBE": [10.6, 11.4, 11.9], "range": [2.0, 1.6, 1.2], "range_without_RPBE": [1.1, 0.9, 0.6]}}}, "in_rev-vdW-DF2": {"apart": {"Ti(CH3)2*": "Ti to 3 Si and 2 Ti; C to 1 Ti (×2)", "Ti(CH3)*": "Ti to 3 Si and 2 Ti; C to 1 Ti", "CH3*": "C to 1 Si"}, "along_the_path": {"before": {"eV_against_the_top_on_the_structures_mesh": -1.23, "parting_Ti1–C6_Å": 2.19, "bonded": "Ti to 3 Si and 2 Ti; C to 1 Ti (×2)"}, "top": {"eV_against_the_top_on_the_structures_mesh": 0.0, "parting_Ti1–C6_Å": 4.06, "bonded": "Ti to 4 Si and 4 Ti; C to 1 Ti (×2)"}, "after": {"eV_against_the_top_on_the_structures_mesh": 0.0, "parting_Ti1–C6_Å": 4.06, "bonded": "Ti to 4 Si and 4 Ti; C to 1 Ti (×2)"}}, "at_the_top": {"bonds_to_the_slab_Å": {"Ti1–Si(s)": [2.41, 2.43, 2.46, 2.93], "Ti1–Ti(s)": [2.59, 3.17, 3.27, 3.29], "C2–Ti(s)": [2.29], "C6–Ti(s)": [2.12]}, "own_bonds_Å": {"Ti1–C2": 2.22, "C2–H3": 1.11, "C2–H4": 1.12, "C2–H5": 1.1, "C6–H7": 1.1, "C6–H8": 1.11, "C6–H9": 1.1}, "bader_charge_e": 0.13, "bader_charges_e": {"Ti1": 1.17, "C2": -0.56, "H3": 0.0, "H4": -0.01, "H5": 0.02, "C6": -0.46, "H7": -0.0, "H8": -0.03, "H9": -0.0}, "work_function_eV": {"clean": 4.38, "with_it": 4.48}, "d_band_centre_of_the_bonded_atoms_when_clean_eV": 1.12, "largest_move_of_a_slab_atom_Å": 1.37, "wavenumbers_cm-1": "46 91 118 127 137 152 219 240 282 317 413 420 454 502 550 1079 1171 1328 1336 1367 1373 2805 2851 2874 2960 2964 3002", "structure_Å": "Ti1 0.00 0.00 0.25; C2 -0.33 -1.40 1.94; H3 -0.93 -2.30 2.21; H4 -0.97 -0.56 2.29; H5 0.58 -1.42 2.56; C6 3.34 1.14 2.26; H7 4.37 1.24 2.64; H8 2.95 0.16 2.60; H9 2.73 1.94 2.70; Ti(s) 0.10 -1.12 -2.82; Ti(s) -0.87 1.81 -2.20; Si(s) 1.58 0.85 -2.07; Si(s) 1.91 -1.29 -0.60; Si(s) -1.98 -0.81 -0.90; Si(s) 0.70 2.30 0.22; Ti(s) 3.17 0.87 0.16; Ti(s) -0.27 -2.56 -0.05"}}, "notes": ["Another path has a saddle in rev-vdW-DF2, at +0.15 eV from this top."], "notes_on_the_results": {"doubts": ["The top moves an atom of the slab by 1.37 Å, so it doesn't simply lie on the face as that was cut."]}, "run_times": ["a search for a fragment's poses with the learned potential PET-MAD (81 atoms): 624 s on 16 vCPUs (AMD EPYC).", "a search for a step's saddles with the learned potential PET-MAD (81 atoms): 576 s on 16 vCPUs (Intel Xeon).", "rev-vdW-DF2 search for a saddle and its ends in our DFT code, with the learned potential PET-MAD choosing the steps, 2 runs (81 atoms): 1,317 to 1,347 s each on 16 vCPUs (AMD EPYC).", "rev-vdW-DF2 relaxation of a slab in our DFT code (72 atoms): 31 s on 16 vCPUs (AMD EPYC).", "rev-vdW-DF2 single point on a slab in our DFT code, with a search for lower electronic states, 3 runs (72 to 81 atoms): 17 to 243 s each on 16 vCPUs (AMD EPYC, Intel Xeon).", "r²SCAN+rVV10 single point on a slab in our DFT code, with a search for lower electronic states, 2 runs (72 to 81 atoms): 97 to 103 s each on 16 vCPUs (AMD EPYC).", "optB88-vdW single point on a slab in our DFT code, with a search for lower electronic states, 2 runs (72 to 81 atoms): 28 to 41 s each on 16 vCPUs (AMD EPYC).", "RPBE single point on a slab in our DFT code, with a search for lower electronic states, 2 runs (72 to 81 atoms): 28 to 38 s each on 16 vCPUs (AMD EPYC, Intel Xeon).", "searches for saddles and their ends with a learned potential, and not DFT (81 atoms): 44 s on one shared H100.", "rev-vdW-DF2 force constants of an adsorbate by finite differences in our DFT code, 2 runs (81 atoms): 482 to 769 s each on 16 vCPUs (Intel Xeon)."]}